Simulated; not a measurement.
{"formula": "LiBC", "space_group": "P6_3/mmc", "property": "dielectric response", "method": {"name": "r²SCAN perturbation theory, at 0 K", "program": "dft", "known_error": "In our tests against measurements, in r²SCAN, electronic permittivities of main-group and closed-shell compounds were typically 4% too high (65 crystals), and static ones under 20 were 4% off (85, mostly measured at room temperature)."}, "notes": ["In our tests on crystals that have gaps under 1.5 eV and no Pb or Bi, the electronic permittivity was up to 40% off.", "The indices and the reflectance, at normal incidence, hold well below the gap and above the vibrations, and the polarisability is by Clausius and Mossotti's relation. A single permittivity is a mean over directions, and the single index and the reflectance follow from the mean electronic permittivity. The principal indices are listed lowest first, and the birefringence is their spread.", "Tensors have x along a and y in the plane of a and b, and a Born tensor is that of the atom at its site's listed position, with a row for each direction of the field.", "The listed frequencies are harmonic, at Γ and transverse, with each degenerate set given once. Stability away from Γ wasn't calculated."], "caution": "Some of these results are doubtful; see the notes after them.", "values": {"static_permittivity": 15.1, "electronic_permittivity": 10.1, "ionic_permittivity": 5.03, "refractive_index": 3.18, "principal_refractive_indices": [2.8, 3.353, 3.353], "birefringence": 0.553, "reflectance_below_the_gap": 0.272, "electronic_polarisability_Å3_per_formula_unit": 4.09, "static_permittivity_tensor": [[15.5, 0, 0], [0, 15.5, 0], [0, 0, 14.4]], "electronic_permittivity_tensor": [[11.2, 0, 0], [0, 11.2, 0], [0, 0, 7.84]], "born_charges_e": [{"site": "Li", "mean": 1.02, "tensor": [[0.81, 0, 0], [0, 0.81, 0], [0, 0, 1.43]]}, {"site": "B", "mean": 1.66, "tensor": [[2.32, 0, 0], [0, 2.32, 0], [0, 0, 0.33]]}, {"site": "C", "mean": -2.68, "tensor": [[-3.13, 0, 0], [0, -3.13, 0], [0, 0, -1.76]]}], "infrared_active_frequencies_cm-1": [359, 403, 822, 1175], "permittivity_that_each_adds": [1.5, 2.11, 0.09, 1.33], "other_optical_frequencies_cm-1": [178, 308, 309, 525, 843, 1183], "highest_polar_longitudinal_frequency_cm-1": 1277}, "measured": ["The measured highest infrared-active phonon that isn't an LO mode is 1174 cm⁻¹, at room temperature, by infrared reflectivity, on a pressed powder pellet (Hlinka et al., arXiv:cond-mat/0309066, 2003).", "A measured frequency includes anharmonicity, which a harmonic one leaves out, and a mode that the measurement doesn't see can lie higher.", "Measured: highest zone-centre phonon 1174 cm⁻¹ (hexagonal layered, powder, 300 K, infrared reflectivity with oscillator fit).", "Measured: highest zone-centre phonon 1172 cm⁻¹ (powder, 295 K, micro-Raman).", "Measured: static permittivity 15 (Lorentz-oscillator fit of infrared reflectivity)."], "structure": {"cell": {"a": 2.74, "c": 7.003}, "sites": [["Li", "2a", 0, 0, 0], ["B", "2c", "1/3", "2/3", 0.25], ["C", "2d", "1/3", "2/3", 0.75]], "relaxed_in": "r²SCAN", "starting_structure": "a calculated one from the Materials Project"}, "ground_state": {"method": "r²SCAN", "program": "dft", "energy_above_hull_meV_per_atom": 0, "magnetic_order": "none"}, "notes_on_the_results": {"notes": ["The k-mesh may be coarse for the vibrations. It wasn't refined further, since a small error in their forces would change the static permittivity by under 4%.", "Of the 5.03 that the ions add to the mean permittivity, 2.11 comes from the vibration at 403 cm⁻¹ (kinetic energy 74% Li and 23% C), 1.50 from that at 359 cm⁻¹ (77% Li, 13% C and 11% B) and 1.33 from that at 1175 cm⁻¹ (53% B and 47% C). The polar vibrations' mean frequency, weighted by what each adds and taken over inverse squares, is 442 cm⁻¹.", "The lowest optical vibration's kinetic energy is 53% C and 47% B, and the highest one's 53% B and 47% C.", "The structure's symmetry forbids piezoelectricity.", "The remaining notes are on the crystal's structure and ground state.", "At its size, the gap in r²SCAN is typically 20 to 40% too narrow, by our tests, and can be under half the real one."]}, "run_times": {"this_property": ["r²SCAN DFPT Γ-point phonons, permittivity and Born charges with their ground state (6 atoms, 400 k-points, 1,176-point k-mesh for the density and further k-points of its own for the field's response): 60 s on 4 vCPUs (Intel Xeon)."]}}